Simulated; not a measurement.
{"formula": "Mg2Pd4SnBi", "space_group": "R-3m", "property": "optical response and colour of a metal", "method": {"name": "r²SCAN", "program": "dft", "known_error": "In our tests on 21 metals, its reflectance near 633 nm missed the measured one by 4 percentage points in the median, but by 19 to 28 in copper, TiN and AuAl₂, and in an earlier test by 38 in VN."}, "notes": ["The spectrum is that of independent particles, without local fields or spin–orbit coupling. The free electrons' damping isn't calculated, but taken as 0.1 eV. The transitions between bands are smeared by 0.1 eV, and their lifetimes, which would smooth peaks and dips, are left out.", "A reflectance is a flat surface's at normal incidence, and the colour is that of its mirror reflection in daylight. They and ε are means over polarisations. The film is free-standing and has that mean ε, and the sunlight is AM1.5G. The sphere is far smaller than the wavelength, and a value for a range is a mean over photon energy. The dip is the lowest clear local minimum from 390 to 750 nm, and its place is only rough.", "The lowest plasmon is taken as the first energy at which ε₁ rises through zero with an ε₂ under 2, or under 5 if that zero is sharp. The strongest peak of energy loss can lie far higher. Over 8 eV ε₁ often grazes zero, so the plasmon can be many eV wide, and another zero could have counted. Its energy hasn't been tested against measurement."], "values": {"unscreened_plasma_energy_of_free_electrons_eV": 6.05, "polarisation_of_plasmon_and_onset": "none, as they are those of the mean ε", "lowest_plasmon_eV": 13.84, "interband_onset_eV": null, "reflectance_percent": {"450 nm": 47, "550 nm": 43, "633 nm": 46, "650 nm": 47}, "permittivity_at_633_nm": {"ε1": -0.64, "ε2": 11}, "dip_in_reflectance": {"wavelength_nm": 530, "reflectance_percent": 43}, "interband_ε2": {"0.5 eV": 43, "0.75 eV": 24, "1 eV": 15, "1.25 eV": 13, "1.5 eV": 9.5, "2 eV": 11, "3 eV": 14, "5 eV": 6.9}, "plasmonic_quality_−ε1/ε2_at_633_nm": 0.06, "colour_CIELAB": {"L*": 72, "a*": 3, "b*": -3, "C*": 5}, "sunlight_absorbed_by_an_opaque_piece_percent": 39, "daylight_through_a_10_nm_film_percent": 36, "width_of_hyperbolic_range_eV": 0.0, "absorption_of_a_small_sphere_in_water_um2_per_um3": {"400 to 700 nm": 19, "700 to 1350 nm": 8.2}, "mean_interband_ε2_from_800_to_2500_nm": 19}, "structure": {"cell": {"a": 4.607, "c": 22.936}, "sites": [["Mg", "6c", 0, 0, 0.2508], ["Pd", "6c", 0, 0, 0.1181], ["Pd", "6c", 0, 0, 0.3704], ["Sn", "3a", 0, 0, 0], ["Bi", "3b", 0, 0, 0.5]], "relaxed_in": "r²SCAN", "starting_structure": "a calculated one from the Alexandria database"}, "ground_state": {"method": "r²SCAN", "program": "dft", "energy_above_hull_meV_per_atom": 43, "magnetic_order": "none"}, "notes_on_the_results": {"notes": ["The free electrons' plasma energy is 6.05 eV (6.0 across c and 6.1 along c). The mean ε₁ first rises through zero at 2.06 eV, but with an ε₂ of 11 that is too damped to count as a plasmon. The lowest zero that is sharp, or has little loss, is the plasmon at 13.84 eV.", "Up to 8 eV, the mean ε₂ of the transitions between bands has local peaks of 14 at 2.8 eV and 6.2 at 6.6 eV. It is already over 1 at 0.3 eV, the lowest energy that is looked at, so no onset is given. A clear window, in which it stays under 1 just above the plasmon, is looked for only where the plasmon lies under 5 eV.", "At 633 nm, by axis, ε is −1.6 + 10i across c and 1.2 + 13i along c.", "The absorption of a small sphere of it in water has no strong, clear peak between 0.5 and 5 eV, but rises to 69 μm² per μm³ by 5 eV. The sphere's plasmon needs ε₁ near −3.5 and a small ε₂.", "From 6.07 eV to 6.55 eV, ε₁ is negative for one polarisation and positive for another, and that is the widest of several such stretches. But to count as hyperbolic it has to be larger in size than ε₂ in both, and no such range is 0.05 eV wide. Within that stretch it comes nearest at 6.44 eV, where ε is 0.18 + 5.9i across c and −0.51 + 6.0i along c."]}, "run_times": {"this_property": ["r²SCAN single point with independent-particle optics (8 atoms, 500 k-points, 124 bands, k·p interpolation between the k-points): 81 s on 4 vCPUs (AMD EPYC)."]}}